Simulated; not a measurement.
{"formula": "Hf2ZnN", "space_group": "P6_3/mmc", "property": "electric field gradients and quadrupole couplings", "method": {"name": "r²SCAN", "program": "dft", "known_error": "In our tests on 74 crystals, 83 quadrupole couplings of various elements lay typically 10% from the measured ones, and within 25% four times in five, though small ones can be far off."}, "notes": ["The gradients are for atoms at rest. Vzz is the tensor's principal value of largest size. A coupling is the size of eQVzz/h, for the isotope's tabulated quadrupole moment Q (Stone, IAEA, INDC(NDS)-0833, 2021).", "Spin–orbit coupling is left out, which can move the gradients at and beside Hf. In our tests it moved some heavy elements' by next to nothing, and Bi's in Bi₂Se₃ by over half."], "caution": "Some of these results are doubtful; see the notes after them.", "structure": {"cell": {"a": 3.222, "c": 13.821}, "sites": [["Hf", "4f", "1/3", "2/3", 0.5894], ["Zn", "2c", "1/3", "2/3", 0.25], ["N", "2a", 0, 0, 0]], "relaxed_in": "r²SCAN", "starting_structure": "a calculated one from the Open Quantum Materials Database"}, "values": {"sites": {"Hf": {"Vzz_1e21_V_per_m2": 9.21, "asymmetry": 0.0, "isotope": "177Hf", "quadrupole_coupling_size_MHz": 751, "highest_NQR_line_MHz": 161}, "Zn": {"Vzz_1e21_V_per_m2": -11.5, "asymmetry": 0.0, "isotope": "67Zn", "quadrupole_coupling_size_MHz": 33.8, "highest_NQR_line_MHz": 10.1}, "N": {"Vzz_1e21_V_per_m2": -0.34, "asymmetry": 0.0, "Vzz_axis": "along c", "isotope": "14N", "quadrupole_coupling_size_MHz": 0.167, "highest_NQR_line_MHz": 0.125}}}, "ground_state": {"method": "r²SCAN", "program": "dft", "energy_above_hull_meV_per_atom": 96, "magnetic_order": "none"}, "notes_on_the_results": {"notes": ["At N, a coarser mesh of k-points changes the gradient by 6%.", "By Löwdin's projections, N's p orbital along the axis of Vzz holds 1.41 electrons, and the two across it 1.40 each on average. These counts move charge from anions to cations, so they compare only between sites with like neighbours, and to about 0.03 electron. In our tests an imbalance of under 0.2 electron followed the gradient poorly.", "At Hf and Zn, a coarser mesh of k-points may change the gradient by up to a quarter, or by 0.04 × 10²¹ V/m² where it is small.", "The remaining notes are on the crystal's structure and ground state.", "Another structure of this formula, one built by analogy with a form of Ti₂ZnN, in space group Cmcm, lies 55 meV per atom below the crystal."]}, "run_times": {"this_property": ["r²SCAN single point with electric field gradients (8 atoms, 3,750 k-points): 15 s on 16 vCPUs (AMD EPYC).", "r²SCAN single point with electric field gradients (8 atoms, 2,000 k-points): 32 s on 4 vCPUs (AMD EPYC).", "r²SCAN single point (8 atoms, 900 k-points): 25 s on 4 vCPUs (AMD EPYC).", "Together these used 7.8 vCPU-minutes."]}}